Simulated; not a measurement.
{"formula": "Ag3Sn2Si3P6", "space_group": "I-43m", "property": "self-trapping of a carrier as a small polaron", "of": {"carrier": "hole"}, "method": {"name": "r²SCAN supercell at one k-point, searched from several distortions in PBEsol, with the carrier's self-interaction avoided by taking its energy from an orbital of the distorted, neutral cell and its forces from a run with a twentieth of it", "program": "VASP 6.6.1, with our DFT code for the permittivities", "known_error": "In 34 cases in oxides and halides, of which only three were free holes, it agreed with measurement on whether a carrier traps itself."}, "notes": ["A starting distortion around a single atom was calculated for P, Sn and Ag, and for no other element.", "The values leave out spin–orbit coupling."], "caution": "The crystal's structure or ground state is in some doubt; see the notes after the results.", "values": {"trapping_energy_eV": 0.0}, "structure": {"cell": {"a": 10.407}, "sites": [["Ag", "12e", 0.1966, 0, 0], ["Sn", "8c", 0.2053, 0.2053, 0.2053], ["Si", "12d", 0.25, 0.5, 0], ["P", "24g", 0.1257, 0.1257, 0.6266]], "relaxed_in": "r²SCAN", "starting_structure": "a measured one from the Crystallography Open Database"}, "ground_state": {"method": "r²SCAN", "program": "our DFT code", "energy_above_hull_meV_per_atom": 0, "magnetic_order": "none"}, "notes_on_the_results": {"notes": ["The supercell has 56 atoms, and its images lie 10.4 Å apart. In that cell, at one mean-value k-point, away from Γ, VASP relaxed three starting distortions with PBEsol, in which none bound the hole, and then the likeliest of them with r²SCAN. In r²SCAN, at that k-point, the undistorted cell's highest filled orbital is 38% on Sn, 31% on P and 29% on Ag, counting only what lies within spheres about the atoms.", "No self-trapped hole was found. From the likeliest starting structure it spread too far to count as localised in both functionals, even when the forces that it exerts on the atoms were artificially increased. So the trapping energy is given as 0. A large polaron, wider than the cell, isn't ruled out.", "The remaining notes are on the crystal's structure and ground state.", "In r²SCAN, a gap as narrow as this crystal's is often half the real one, or less."]}, "run_times": {"this_property": ["Our DFT code, r²SCAN single point (28 atoms, 3×3×3 k-mesh): 10 s on 4 vCPUs (Intel Xeon 6975P-C).", "Our DFT code, r²SCAN DFPT permittivity and Born charges with their ground state (28 atoms, 3×3×3 k-mesh): 5.4 min on 16 vCPUs (AMD EPYC).", "Our DFT code, r²SCAN DFPT Γ-point phonons with their ground state (28 atoms, 3×3×3 k-mesh): 3.0 min on one H100 GPU."]}}